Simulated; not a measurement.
{"formula": "V3Rh3Ir2", "space_group": "Immm", "property": "orbital make-up of the electronic states", "method": {"name": "r²SCAN, with Löwdin's projections of the states", "program": "our DFT code", "known_error": "In our tests on 61 crystals, our DFT code and VASP agreed within 0.05 eV on a centre and 1 point on a share nine times in ten, but another choice of orbitals often changes a share by 10 to 60% of itself, and typically moves a centre by 0.1 eV, or by 0.3 for an early metal's d and 0.7 for a metal's p."}, "notes": ["Our DFT code projects the states on free atoms' orbitals, made orthogonal by Löwdin's method, and our own script averages over energy, so counts and shares are approximate.", "A shell's centre is the mean energy of the middle 80% of its filled states, over all its element's atoms, and its marks are the means around their 10% and 90% points. Its count includes its share of the bonds, so a formally empty shell has one too.", "Energies are from the Fermi level, and states are counted down to −12 eV, or −17 for V 3d. A shell may have gaps between its marks, so its centre is a mean and needn't be a level. Weight in a distant band can pull a mark far out, and the centre too.", "Densities of states are of both spins, and are converged to about 5%, except beside narrow peaks and in dips. Those at the Fermi level are averaged over about 0.1 eV, so beside a steep edge they take in its tail.", "The rest of the states lies in shells that aren't named, such as most elements' outer s, or in no orbital, as between the atoms. Most metals' empty p shells aren't projected on, so their neighbours' counts and shares take in part of that weight.", "These states are calculated without spin–orbit coupling, which would split Ir 5d.", "The remaining notes are on the crystal's structure and ground state.", "r²SCAN can give a metal moments that are too large, or that the real one lacks, and can choose the wrong order."], "caution": "The crystal's structure or ground state is in some doubt; see the notes after the results.", "structure": {"cell": {"a": 3.68, "b": 3.893, "c": 15.357}, "sites": [["V", "2a", 0, 0, 0], ["V", "4j", 0.5, 0, 0.3669], ["Rh", "2c", 0.5, 0.5, 0], ["Rh", "4j", 0.5, 0, 0.1212], ["Ir", "4i", 0, 0, 0.2541]], "relaxed_in": "r²SCAN", "starting_structure": "a calculated one from the Alexandria database"}, "values": {"filled_shells": {"V 3d": {"electrons_per_atom": 3.8, "centre_eV": -2.17, "lower_mark_eV": -4.9, "upper_mark_eV": -0.3}, "Rh 4d": {"electrons_per_atom": 8.2, "centre_eV": -3.07, "lower_mark_eV": -5.1, "upper_mark_eV": -1.0}, "Ir 5d": {"electrons_per_atom": 7.9, "centre_eV": -3.63, "lower_mark_eV": -5.9, "upper_mark_eV": -1.0}}, "states_at_the_fermi_level_per_eV_per_atom": 0.8, "mean_states_per_eV_per_atom_in_ranges_from_the_fermi_level": {"−1.5 to 0 eV": 1.09, "−0.3 to 0 eV": 0.96, "0 to 0.3 eV": 0.68, "0 to 1.5 eV": 1.05}, "shares_at_the_fermi_level_percent": {"V 3d": 50, "Rh 4d": 23, "Ir 5d": 14, "the rest": 12}, "states_at_the_fermi_level_per_eV_per_atom_of_its_element": {"V 3d": 1.06, "Rh 4d": 0.5, "Ir 5d": 0.46}}, "ground_state": {"method": "r²SCAN", "program": "our DFT code", "energy_above_hull_meV_per_atom": 87, "magnetic_order": "ferromagnetic", "kind_of_order_is_decided_in_this_method": false}, "notes_on_the_results": {"notes": ["Within 1.5 eV of the Fermi level the density of states, per eV and atom and averaged over about 0.1 eV, is highest (1.61) at the upper end of that range. Within 1.5 eV of the Fermi level it is lowest (0.65) at +0.20 eV.", "The remaining notes are on the crystal's structure and ground state.", "The magnetic order is undecided, since the lowest states are too close to rank with confidence."]}, "run_times": {"this_property": ["Our DFT code, r²SCAN single point with density of states (8 atoms, 10×10×10 k-mesh, 18×18×18 k-mesh for the density of states, spin-polarised): 81 s on 16 vCPUs (AMD EPYC)."]}}